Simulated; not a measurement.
{"formula": "KMo2O2Cl6", "space_group": "C2/m", "property": "electric field gradients and quadrupole couplings", "method": {"name": "r²SCAN+U+rVV10 (U = 2.7 eV on Mo)", "program": "dft", "known_error": "In our tests on 74 crystals, none a known magnet or with a U, 83 quadrupole couplings lay typically 10% from the measured ones, but small ones can be far off, and in four salts with nearly degenerate d orbitals Fe's Mössbauer splittings were mostly 1.6 to 3 times too large."}, "notes": ["The gradients are for atoms at rest. Vzz is the tensor's principal value of largest size. A coupling is the size of eQVzz/h, for the isotope's tabulated quadrupole moment Q (Stone, IAEA, INDC(NDS)-0833, 2021). A site's number counts its element's sites in the structure's order.", "The gradients are those of the magnetic state, whose order, uneven filling of the orbitals or slight distortion can give a site a gradient or an asymmetry that the structure's symmetry forbids. Where it makes a site's atoms differ, the largest is given. An NQR line leaves out the hyperfine field of that order, which would split it.", "The remaining notes are on the crystal's structure and ground state.", "r²SCAN+U+rVV10 can choose the wrong magnetic order, or give one to a crystal that really has none."], "caution": "Some of these results are doubtful; see the notes after them.", "structure": {"cell": {"a": 12.244, "b": 3.767, "c": 10.892, "beta": 107.68}, "sites": [["K", "2a", 0, 0, 0], ["Mo", "4i", 0.4966, 0, 0.3293], ["O", "4i", 0.0037, 0, 0.6666], ["Cl", "4i", 0.357, 0, 0.4546], ["Cl", "4i", 0.3515, 0, 0.1272], ["Cl", "4i", 0.3592, 0, 0.7741]], "relaxed_in": "r²SCAN+U+rVV10 (U = 2.7 eV on Mo)", "starting_structure": "a calculated one from the Open Quantum Materials Database"}, "values": {"sites": {"K": {"Vzz_1e21_V_per_m2": 0.59, "asymmetry": 0.62, "isotope": "39K", "quadrupole_coupling_size_MHz": 0.864, "highest_NQR_line_MHz": 0.458}, "Mo": {"Vzz_1e21_V_per_m2": -16.3, "asymmetry": 0.24, "isotope": "95Mo", "quadrupole_coupling_size_MHz": 8.65, "highest_NQR_line_MHz": 2.57}, "O": {"Vzz_1e21_V_per_m2": -1.02, "asymmetry": 0.36, "isotope": "17O", "quadrupole_coupling_size_MHz": 0.634, "highest_NQR_line_MHz": 0.186}, "Cl1": {"Vzz_1e21_V_per_m2": -11.6, "asymmetry": 0.45, "Vzz_axis": "along b", "isotope": "35Cl", "quadrupole_coupling_size_MHz": 22.8, "highest_NQR_line_MHz": 11.8}, "Cl2": {"Vzz_1e21_V_per_m2": 13.7, "asymmetry": 0.0, "Vzz_axis": "towards a neighbouring Mo", "isotope": "35Cl", "quadrupole_coupling_size_MHz": 27.1, "highest_NQR_line_MHz": 13.5}, "Cl3": {"Vzz_1e21_V_per_m2": 13.4, "asymmetry": 0.1, "Vzz_axis": "towards a neighbouring Mo", "isotope": "35Cl", "quadrupole_coupling_size_MHz": 26.5, "highest_NQR_line_MHz": 13.3}}}, "ground_state": {"method": "r²SCAN+U+rVV10", "program": "dft", "energy_above_hull_meV_per_atom": 23, "magnetic_order": "antiferromagnetic", "kind_of_order_is_decided_in_this_method": false}, "notes_on_the_results": {"notes": ["By Löwdin's projections, Cl1's p orbital along the axis of Vzz holds 1.90 electrons, and the two across it 1.73 each on average; Cl2's p orbital along the axis of Vzz holds 1.66 electrons, and the two across it 1.90 each on average; Cl3's p orbital along the axis of Vzz holds 1.65 electrons, and the two across it 1.90 each on average. These counts move charge from anions to cations, so they compare only between sites with like neighbours, and to about 0.03 electron. In our tests such counts followed large changes of a gradient, but not always those of about 10%.", "At K, Mo and O, a coarser mesh of k-points may change the gradient by up to a quarter, or by 0.04 × 10²¹ V/m² where it is small.", "The remaining notes are on the crystal's structure and ground state.", "The magnetic order is undecided, since the lowest states are too close to rank with confidence.", "The electrons with a U may settle in several states, and this is the lowest that a search found in this cell.", "The ground state's Fermi level lies about 0.6 eV above a gap of about 0.4 eV, with 2 electrons between them for every 22 atoms.", "A U works against bonds between atoms of Mo or W, and favours moments in their place. In this crystal, atoms of Mo or W have moments, and their polyhedra share edges or faces. Not all such neighbours really bond. But if these do, their moments, their couplings and the gap may be false, and a form with shorter bonds may be more stable. An oxide may also seem much more stable than it is: of 36 with such moments, the U lowered the energy above the hull in 28, and by over 100 meV per atom in 11.", "The crystal comes out as a metal with its U, which suits insulators: a U favours moments, and an order of charges or orbitals that would open a gap can be missed."]}, "run_times": {"this_property": ["r²SCAN+U+rVV10 single point with electric field gradients, 2 runs (22 atoms, spin-polarised): 61 s (216 k-points) and 1.9 min (441 k-points) on 16 vCPUs (Intel Xeon).", "r²SCAN+U+rVV10 single point (22 atoms, 256 k-points, spin-polarised): 1.7 min on 16 vCPUs (Intel Xeon).", "Together these used 75 vCPU-minutes."]}}